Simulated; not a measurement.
{"formula": "KBaGdMo3O12", "space_group": "C2", "property": "Bader charges", "method": {"name": "r²SCAN, with Bader's analysis of the density", "program": "our DFT code", "known_error": "In our tests on over 100 crystals, our DFT code's and VASP's mean charges of an element differed by 0.01 e in the median, and by about 0.3 e at most, in perchlorates, where our DFT code's match a calculation with all the electrons."}, "notes": ["Sites are numbered by element in the order of the structure's list, and are given only where an element's atoms differ by 0.05 e or more.", "A Bader charge is not an oxidation state: in a salt it's usually smaller, and in an alloy it also counts how the atoms share the space.", "Our own script averages the atoms' charges, and gives any maximum of the density on a bond between two like atoms of a non-metal or metalloid to those atoms.", "The remaining notes are on the crystal's structure and ground state.", "In a wide-gap oxide of Ti, V, Nb, Ta, Mo or W, the gap in r²SCAN is typically 0 to 15% below the measured edge of absorption, by our tests.", "r²SCAN can choose the wrong magnetic order, or give one to a crystal that really has none."], "caution": "The crystal's structure or ground state is in some doubt; see the notes after the results.", "structure": {"cell": {"a": 17.483, "b": 12.17, "c": 5.333, "beta": 106.06}, "sites": [["K", "4c", 0.1643, -0.0018, 0.168], ["Ba", "4c", 0.1669, 0.249, 0.6758], ["Gd", "2a", 0, 0.7498, 0], ["Gd", "2b", 0, 0.51, 0.5], ["Mo", "2a", 0, 0.2774, 0], ["Mo", "2b", 0, 0.98, 0.5], ["Mo", "4c", 0.1566, 0.7368, 0.6486], ["Mo", "4c", 0.1558, 0.5154, 0.1503], ["O", "4c", 0.0407, 0.356, 0.7823], ["O", "4c", 0.0401, 0.8977, 0.2883], ["O", "4c", 0.076, 0.6644, 0.4051], ["O", "4c", 0.0759, 0.5871, 0.9071], ["O", "4c", 0.0769, 0.0648, 0.6795], ["O", "4c", 0.0781, 0.1949, 0.178], ["O", "4c", 0.11, 0.4366, 0.3527], ["O", "4c", 0.1107, 0.8135, 0.8499], ["O", "4c", 0.205, 0.4258, 0.9949], ["O", "4c", 0.2074, 0.8246, 0.4931], ["O", "4c", 0.2271, 0.5964, 0.3661], ["O", "4c", 0.2288, 0.6575, 0.8679]], "relaxed_in": "r²SCAN", "starting_structure": "a calculated one from the Materials Project"}, "values": {"mean_charges_e": {"K": 0.88, "Ba": 1.7, "Gd": 2.28, "Mo": 2.74, "O": -1.09}, "charges_of_unlike_sites_e": {"O1": -1.14, "O2": -1.12, "O3": -1.21, "O4": -1.2, "O5": -1.06, "O6": -1.04, "O7": -1.12, "O8": -1.08, "O9": -1.01, "O10": -1.01, "O11": -1.04, "O12": -1.05}, "mean_basin_volumes_Å3": {"K": 18.5, "Ba": 23.9, "Gd": 14.2, "Mo": 10.1, "O": 15.5}}, "ground_state": {"method": "r²SCAN", "program": "our DFT code", "energy_above_hull_meV_per_atom": 0, "magnetic_order": "ferrimagnetic", "kind_of_order_is_decided_in_this_method": false}, "notes_on_the_results": {"notes": ["The remaining notes are on the crystal's structure and ground state.", "The magnetic order is undecided, since the lowest states are too close to rank with confidence. Its opposed Gd moments are equal, as in an antiferromagnet, and it counts as ferrimagnetic only because no symmetry relates their sites."]}, "run_times": {"this_property": ["Our DFT code, r²SCAN single point with Bader charges (36 atoms, 80 k-points, spin-polarised): 3.4 min on 16 vCPUs (Intel Xeon)."]}}